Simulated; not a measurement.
{"formula": "B", "space_group": "Pnnm", "property": "surface energy and band edges", "of": {"face": "(0 1 0)", "termination": "B (out of 3 B), with 2 B (out of 3 B) at 0.29 Å, 2 B at 1.00 Å, 2 B at 1.44 Å, 2 B at 1.59 Å, 2 B at 2.04 Å, 3 B at 2.76 Å, 3 B at 3.07 Å and 2 B at 3.80 Å beneath it as cut"}, "method": {"name": "r²SCAN on a slab, with HSE06 for the band edges that are marked so", "program": "dft", "known_error": "In our tests on ten faces, ionisation energies were on average 0.4 eV off in HSE06 and 0.8 in r²SCAN, and up to 1.1 and 1.7 too low (MgO), and seven faces' affinities 0.3 and 0.4 eV off on average, and up to 0.9 and 1.2; the surface energy is untested."}, "notes": ["The band edges are the crystal's own, and leave out the face's states in the gap.", "The cut isn't flat, but goes round some atoms.", "The cut breaks 28.7 B–B (1.67 to 1.90 Å) bonds per nm², for the two new faces together.", "The slab is bare and stoichiometric. A learned potential (PET-OMat) chose its cut and starting positions, from which r²SCAN relaxed it, with its middle held. A reconstruction may have been missed.", "The remaining notes are on the crystal's structure and ground state.", "A real form can lie above another if it is made at high pressure or temperature. DFT can also misrank two forms, as r²SCAN puts rutile above anatase, and hcp Co above bcc.", "The gap in r²SCAN is typically 20 to 30% too narrow, by our tests."], "caution": "The crystal's structure or ground state is in some doubt; see the notes after the results.", "values": {"surface_energy_J_per_m2": 3.09, "ionisation_energy_eV": 5.99, "electron_affinity_eV": 4.37, "ionisation_energy_hse06_eV": 6.34, "electron_affinity_hse06_eV": 4.13, "gap_at_face_eV": 0.87, "filled_surface_states_above_valence_top_eV": 0.74, "tensile_surface_stress_averaged_over_directions_N_per_m": 0.5, "outer_atoms_move_out_from_slab_middle_A": {"B": -0.14}}, "structure": {"cell": {"a": 5.032, "b": 5.6, "c": 6.935}, "sites": [["B", "4g", 0.1479, 0.2292, 0], ["B", "4g", 0.3302, 0.9807, 0], ["B", "4g", 0.3357, 0.4924, 0], ["B", "8h", 0.1531, 0.4072, 0.2081], ["B", "8h", 0.1606, 0.7192, 0.1253]], "relaxed_in": "r²SCAN", "starting_structure": "a calculated one from the Materials Project", "slab": {"atoms": 84, "thickness_A": 16.8, "surface_cell": {"a": 5.03, "b": 6.94, "gamma": 90.0}}}, "ground_state": {"method": "r²SCAN", "program": "dft", "energy_above_hull_meV_per_atom": 29, "magnetic_order": "none"}, "notes_on_the_results": {"notes": ["The remaining notes are on the crystal's structure and ground state.", "Another structure of this formula, a measured one (COD 9017847) in space group R-3m, lies 29 meV per atom below the crystal."]}, "run_times": {"this_property": ["The learned potential PET-OMat, first guess at the structure, which DFT may not use (28 atoms): 12 s on 4 vCPUs (AMD EPYC).", "The learned potential PET-OMat, screening and relaxations of candidate slabs, 4 runs: from 2.5 min (at most 128 atoms, 1 face) to 6.0 min (at most 128 atoms, 10 faces) on 16 vCPUs (AMD EPYC), summing to 15 min.", "r²SCAN relaxation in a fixed cell, 7 runs (cell with vacuum): from 12 s (56 atoms, 12 k-points, 7 steps) to 57 s (140 atoms, 40 k-points, 3 steps) on 16 vCPUs (AMD EPYC), summing to 3.0 min.", "r²SCAN single point, 9 runs: from 5 s (28 atoms, 210 k-points) to 94 s (140 atoms, 77 k-points, cell with vacuum) on 16 vCPUs, summing to 4.1 min.", "r²SCAN single point, 3 runs: from 10 s (28 atoms, 180 k-points) to 33 s (56 atoms, 12 k-points, cell with vacuum) on 4 vCPUs, summing to 54 s.", "HSE06 single point with band energies (28 atoms, 54 k-points, bands at 7 k-points): 18 s on 16 vCPUs (AMD EPYC).", "r²SCAN single point with band energies, 2 runs (28 atoms, bands at 1 k-point): 5 s (54 k-points) and 5 s (32 k-points) on 4 vCPUs (AMD EPYC).", "r²SCAN single point with band energies, 2 runs (84 atoms, cell with vacuum): 35 s (36 k-points, bands at 28 k-points) and 54 s (30 k-points, bands at 22 k-points) on 16 vCPUs.", "HSE06 single point, 3 runs (12 k-points, cell with vacuum): from 2.5 min (56 atoms) to 29 min (84 atoms) on 16 vCPUs, summing to 34 min.", "Together these used 16 vCPU-hours.", "These runs were for 3 cuts of its faces together."]}}